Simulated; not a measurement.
{"formula": "Rb2CdThS4", "space_group": "P2/m", "property": "relaxed structure and formation energy", "method": {"name": "r²SCAN+rVV10", "program": "our DFT code"}, "notes": ["A learned potential took the relaxation's first steps, and DFT finished it. No distortion of lower symmetry was looked for, except any that an order of spins or orbitals brings, so the crystal may be unstable against one.", "The values with spin–orbit coupling rest on a further run, with no atom moved. All the others leave it out. In our tests on ThN and ThTe, the coupling raised the formation energy by 0.01 eV per atom in our DFT code, but by 0.06 and 0.03 in VASP.", "The hull is built from a list of measured and predicted phases of these elements, in the same method. Most of those were relaxed by a learned potential and then loosely by DFT, which in a few left the potential's cell as it was.", "In our tests the cohesive energies of Th to Cm missed by up to 1 eV per atom.", "A label such as Rb1 counts that element's sites, in the structure's order.", "The formation energy is relative to bcc Rb, hcp Cd, fcc Th and orthorhombic S₈.", "Our list of phases has no other structure of this formula, so none was compared.", "Thorium has no stable isotope, so this crystal is radioactive.", "The gap in r²SCAN+rVV10 is typically 20 to 30% too narrow, by our tests."], "values": {"formation_energy_eV_per_atom": -1.624, "energy_above_hull_meV_per_atom": 38, "cohesive_energy_eV_per_atom": 4.33, "band_gap_eV": 2.38, "gap_is_direct": false, "least_direct_gap_eV": 2.61, "density_g_per_cm3": 4.83, "volume_Å3_per_atom": 27.64, "magnetic_order": "none", "formation_energy_with_spin_orbit_eV_per_atom": -1.623, "band_gap_with_spin_orbit_eV": 2.37, "least_direct_gap_with_spin_orbit_eV": 2.61, "dimensions_of_bonding": 3, "is_polar": false, "nearest_neighbours_Å": {"Cd–S": 2.77, "Th–S": 2.78, "Rb–S": 3.25}, "neighbours": {"Rb1": "6 S (4 at 3.28 and 2 at 3.36 Å) [RbS₆ octahedron, angles 76 to 104°]", "Rb2": "6 S (2 at 3.25 and 4 at 3.34 Å) [RbS₆ octahedron, angles 75 to 105°]", "Cd": "6 S (4 at 2.77 and 2 at 2.88 Å) [CdS₆ octahedron, angles 83 to 97°]", "Th": "6 S (2 at 2.78 and 4 at 2.80 Å) [ThS₆ octahedron, angles 85 to 95°]", "S1": "2 Cd at 2.77 Å, 1 Th at 2.78 Å and 3 Rb (2 at 3.34 and 1 at 3.36 Å)", "S2": "2 Th at 2.80 Å, 1 Cd at 2.88 Å and 3 Rb (1 at 3.25 and 2 at 3.28 Å)"}, "lowest_mixture_of_other_formulas": [{"formula": "Rb2ThS3", "space_group": "C2/m", "share_of_atoms": 0.75, "formation_energy_eV_per_atom": -1.954, "structure_is_from": "Alexandria"}, {"formula": "CdS", "space_group": "P6_3mc", "share_of_atoms": 0.25, "formation_energy_eV_per_atom": -0.786, "structure_is_from": "the Materials Project"}], "energy_above_that_mixture_meV_per_atom": 38}, "structure": {"cell": {"a": 6.969, "b": 4.147, "c": 8.062, "beta": 108.39}, "sites": [["Rb", "1a", 0, 0, 0], ["Rb", "1e", 0.5, 0.5, 0], ["Cd", "1f", 0, 0.5, 0.5], ["Th", "1g", 0.5, 0, 0.5], ["S", "2m", 0.2286, 0, 0.6901], ["S", "2n", 0.2736, 0.5, 0.2964]], "relaxed_in": "r²SCAN+rVV10", "before_relaxation": {"source": "a calculated one from the Alexandria database", "space_group": "P2/m", "cell": {"a": 7.149, "b": 4.168, "c": 8.137, "beta": 108.77}, "sites": [["Rb", "1a", 0, 0, 0], ["Rb", "1e", 0.5, 0.5, 0], ["Cd", "1f", 0, 0.5, 0.5], ["Th", "1g", 0.5, 0, 0.5], ["S", "2m", 0.2295, 0, 0.6855], ["S", "2n", 0.2813, 0.5, 0.2962]]}}, "notes_on_the_results": {"notes": ["Through its 6 S, Cd shares edges with 2 Cd and 4 Th. Through its 6 S, Th shares edges with 4 Cd and 2 Th. That count leaves out Rb.", "No moments survive from a start with parallel spins.", "The band gap is indirect, from the zone-boundary point k = (0.5, 0, 0) to Γ. The least direct gap lies at the zone-boundary point k = (0.5, 0, −0.5). Here k is in the reciprocal axes of the conventional cell."], "on_the_method": {"known_error": "On compounds with a large volume per atom in our tests, it missed measured formation enthalpies by 0.06 eV per atom and volumes by 1.7% on average. Its competing phases and elements may have used any of our builds. Put on one zero, their energies agreed within 0.13 meV per atom in nine of ten, but about one magnetic run in fifty ended in another state."}}, "run_times": {"relaxation_and_ground_state": ["The learned potential PET-MAD, first guess at the structure, which DFT may not use (8 atoms): 12 s on 4 vCPUs (Intel Xeon).", "Our DFT code, r²SCAN+rVV10 single point, 3 runs (8 atoms): from 8 s (32 k-points) to 35 s (180 k-points) on 4 vCPUs (Intel Xeon), summing to 65 s.", "Our DFT code, r²SCAN+rVV10 relaxation (8 atoms, 48 k-points, 5 steps): 39 s on 4 vCPUs (Intel Xeon).", "Our DFT code, r²SCAN+rVV10 single point with band energies (8 atoms, 48 k-points, bands at 109 k-points): 7 s on 16 vCPUs (Intel Xeon).", "Our DFT code, r²SCAN+rVV10 single point with band energies (8 atoms, 48 k-points, bands at 35 k-points): 11 s on 4 vCPUs (Intel Xeon).", "Our DFT code, r²SCAN+rVV10+SOC single point with band energies (8 atoms, 32 k-points, bands at 12 k-points): 14 s on 16 vCPUs (Intel Xeon).", "Together these used 14 vCPU-minutes."]}}